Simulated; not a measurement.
{"formula": "KPt2F11", "space_group": "Ibam", "property": "magnetic ground state among collinear orders", "method": {"name": "r²SCAN", "program": "dft", "known_error": "On insulators without a U in our tests, it told rightly whether a magnet has a net moment or is an antiferromagnet in 124 of 135, missed measured ordered moments by 0.4 μB on average, and gave an order to 9 of 22 that really have none. Its competing phases and elements may have used any of our builds. Put on one zero, their energies agreed within 0.13 meV per atom in nine of ten, but about one magnetic run in fifty ended in another state."}, "notes": ["The moments are spins alone, and a site's is that within a sphere whose radius is about 0.4 of its atom's shortest bond.", "A label such as F3 counts that element's sites, in the structure's order.", "The values with spin–orbit coupling rest on a further run, with no atom moved and the spins started along c. All the others leave it out.", "The ground state's two gaps alone don't show whether spin–orbit coupling has inverted the bands.", "The magnetic orders were compared without spin–orbit coupling, which is strong on Pt, and can change which is lowest."], "caution": "Some of these results are doubtful; see the notes after them.", "values": {"magnetic_order": "ferromagnetic", "kind_of_order_is_decided_in_this_method": false, "net_moment_μB_per_formula_unit": 2.0, "magnetisation_T": 0.097, "site_moments_μB": {"Pt": 0.39, "F3": 0.11, "F4": 0.11}, "with_spin_orbit": {"sizes_of_spin_moments_μB": {"Pt": 0.29}, "net_spin_moment_μB_per_formula_unit": 1.52}, "without_it_on_the_same_k_points": {"sizes_of_spin_moments_μB": {"Pt": 0.39}, "net_spin_moment_μB_per_formula_unit": 2.0}, "list_of_orders": [{"order": "parallel spins", "energy_meV_per_magnetic_atom": 0}, {"order": "spins opposed in none of the Pt–Pt pairs at 4.05 Å, none at 4.96 Å and all at 6.03 Å", "energy_meV_per_magnetic_atom": 0.4}, {"order": "spins opposed in all of the Pt–Pt pairs at 4.05 Å, none at 4.96 Å and none at 6.03 Å", "energy_meV_per_magnetic_atom": 0.8}, {"order": "spins opposed in all of the Pt–Pt pairs at 4.05 Å, none at 4.96 Å and all at 6.03 Å", "energy_meV_per_magnetic_atom": 0.8}]}, "structure": {"cell": {"a": 9.288, "b": 9.483, "c": 10.887}, "sites": [["K", "4a", 0, 0, 0.25], ["Pt", "8j", 0.1468, 0.3424, 0], ["F", "4d", 0.5, 0, 0], ["F", "8j", 0.2184, 0.6957, 0], ["F", "16k", 0.0425, 0.247, 0.1221], ["F", "16k", 0.2471, 0.0637, 0.3778]], "relaxed_in": "r²SCAN", "starting_structure": "a calculated one from the Alexandria database"}, "ground_state": {"method": "r²SCAN", "program": "dft", "energy_above_hull_meV_per_atom": 16}, "notes_on_the_results": {"notes": ["By their coarse meshes of k-points, the list's energies can be several meV off.", "The magnetic order is undecided, since the lowest states are too close to rank with confidence. One of them has opposed spins and no net moment, and the values are for another. The pairs that F bridges at over 140° are Pt–F–Pt at 4.05 Å (180°).", "This is the lowest state found from ten collinear starts. The list's distances and energies, per Pt, are from rougher runs with fewer k-points, on the structure relaxed from parallel spins. With the full k-points, and relaxed only where that promised a gain, the best other state lies 0.4 meV per Pt higher. The list leaves out further states, from +1.2 up.", "Without a U, the gap in r²SCAN of a compound with moments on an open d shell can be several times too narrow."]}}